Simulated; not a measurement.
{"formula": "NaLiIn2I4", "space_group": "P2/m", "property": "electric field gradients and quadrupole couplings", "method": {"name": "r²SCAN+rVV10", "program": "dft", "known_error": "In our tests on 74 crystals, 83 quadrupole couplings of various elements lay typically 10% from the measured ones, and within 25% four times in five, though small ones can be far off."}, "notes": ["The gradients are for atoms at rest. Vzz is the tensor's principal value of largest size. A coupling is the size of eQVzz/h, for the isotope's tabulated quadrupole moment Q (Stone, IAEA, INDC(NDS)-0833, 2021). A site's number counts its element's sites in the structure's order.", "Spin–orbit coupling is left out, which can move the gradients at and beside In and I. In our tests it moved some heavy elements' by next to nothing, and Bi's in Bi₂Se₃ by over half.", "The remaining notes are on the crystal's structure and ground state.", "The gap of a halide in r²SCAN+rVV10 is typically 25 to 35% too narrow, by our tests."], "caution": "Some of these results are doubtful; see the notes after them.", "structure": {"cell": {"a": 7.85, "b": 4.521, "c": 8.351, "beta": 108.12}, "sites": [["Na", "1a", 0, 0, 0], ["Li", "1e", 0.5, 0.5, 0], ["In", "1f", 0, 0.5, 0.5], ["In", "1g", 0.5, 0, 0.5], ["I", "2m", 0.2699, 0, 0.7863], ["I", "2n", 0.2481, 0.5, 0.2179]], "relaxed_in": "r²SCAN+rVV10", "starting_structure": "a calculated one from the Alexandria database"}, "values": {"sites": {"Na": {"Vzz_1e21_V_per_m2": 0.108, "asymmetry": 0.76, "isotope": "23Na", "quadrupole_coupling_size_MHz": 0.272, "highest_NQR_line_MHz": 0.149}, "Li": {"Vzz_1e21_V_per_m2": 0.007, "asymmetry": 0.23, "isotope": "7Li", "quadrupole_coupling_size_MHz": 0.0071, "highest_NQR_line_MHz": 0.0036}, "In1": {"Vzz_1e21_V_per_m2": -1.47, "asymmetry": 0.14, "isotope": "115In", "quadrupole_coupling_size_MHz": 27.4, "highest_NQR_line_MHz": 4.55}, "In2": {"Vzz_1e21_V_per_m2": -1.79, "asymmetry": 0.16, "isotope": "115In", "quadrupole_coupling_size_MHz": 33.4, "highest_NQR_line_MHz": 5.56}, "I1": {"Vzz_1e21_V_per_m2": 4.09, "asymmetry": 0.86, "Vzz_axis": "at 51° to its shortest bond (to Li)", "isotope": "127I", "quadrupole_coupling_size_MHz": 68.0, "highest_NQR_line_MHz": 18.4}, "I2": {"Vzz_1e21_V_per_m2": 4.68, "asymmetry": 0.56, "Vzz_axis": "along c", "isotope": "127I", "quadrupole_coupling_size_MHz": 77.9, "highest_NQR_line_MHz": 22.2}}}, "ground_state": {"method": "r²SCAN+rVV10", "program": "dft", "energy_above_hull_meV_per_atom": 54, "magnetic_order": "none"}, "notes_on_the_results": {"notes": ["By Löwdin's projections, I1's p orbital along the axis of Vzz holds 1.79 electrons, and the two across it 1.83 each on average; I2's p orbital along the axis of Vzz holds 1.79 electrons, and the two across it 1.83 each on average. These counts move charge from anions to cations, so they compare only between sites with like neighbours, and to about 0.03 electron. In our tests an imbalance of under 0.2 electron followed the gradient poorly.", "Where the asymmetry is near 1, Vzz's sign and axis say little."]}, "run_times": {"this_property": ["r²SCAN+rVV10 single point with electric field gradients (8 atoms, 140 k-points): 36 s on 4 vCPUs (Intel Xeon).", "r²SCAN+rVV10 single point (8 atoms, 140 k-points): 28 s on 4 vCPUs (Intel Xeon).", "Together these used 4.3 vCPU-minutes."]}}